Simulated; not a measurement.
{"formula": "Ac(SeO4)Cl", "space_group": "C2/m", "property": "spin–orbit splittings at the band edges", "method": {"name": "r²SCAN with spin–orbit coupling", "program": "dft", "known_error": "In our tests on 11 semiconductors with no atom heavier than tellurium, r²SCAN's split-off energies were typically 5% under the measured ones (in Carrier and Wei, arXiv:cond-mat/0403409), while its gaps are usually too narrow, and its spin splittings have had only one test against measurement (Sakano et al., arXiv:1205.3005)."}, "notes": ["The bands, and so the gap, were made self-consistent with spin–orbit coupling, with no atom moved.", "The crystal has an inversion, which with time reversal keeps every level twofold, so no band's spins are split.", "The remaining notes are on the crystal's structure and ground state.", "The gap in r²SCAN is typically 20 to 30% too narrow, by our tests."], "structure": {"cell": {"a": 10.514, "b": 7.601, "c": 7.052, "beta": 103.82}, "sites": [["Ac", "4i", 0.2271, 0, 0.1467], ["Se", "4i", 0.3653, 0, 0.7416], ["Cl", "4i", 0.0294, 0, 0.7661], ["O", "4i", 0.2857, 0, 0.5139], ["O", "4i", 0.4777, 0, 0.237], ["O", "8j", 0.1799, 0.3305, 0.1404]], "relaxed_in": "r²SCAN", "starting_structure": "a calculated one from the Alexandria database"}, "values": {"r²SCAN_gap_without_the_coupling_eV": 3.97, "r²SCAN_gap_with_the_coupling_eV": 3.96, "valence_top_at": "Γ", "conduction_bottom_at": "Γ", "valence_spin_splitting_meV": 0, "valence_spin_splitting_coefficient_α_eV_Å": 0, "conduction_spin_splitting_meV": 0, "conduction_spin_splitting_coefficient_α_eV_Å": 0}, "ground_state": {"method": "r²SCAN", "program": "dft", "energy_above_hull_meV_per_atom": 4, "magnetic_order": "none"}, "notes_on_the_results": {"notes": ["Without the coupling, neither edge is a threefold level that lies clear of the other bands, so no split-off energy is given."]}, "run_times": {"this_property": ["r²SCAN+SOC single point with band energies (14 atoms, 45 k-points, with a search for the band edges over many further k-points): 8.1 min on 16 vCPUs (Intel Xeon)."]}}